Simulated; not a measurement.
{"formula": "Zr3O", "space_group": "R32", "property": "surface energy and work function", "of": {"face": "(1 1 -2 6)", "terminations": ["O, with 3 Zr at 1.03 Å beneath it as cut", "3 Zr, with O at 0.21 Å beneath it as cut"]}, "method": {"name": "r²SCAN on a slab", "program": "dft", "known_error": "In our r²SCAN tests, work functions were 0.2 eV too low on average and up to 0.7 (37 faces of 16 crystals), and five elements' mean surface energies within 21% of measurement; compounds' are untested."}, "notes": ["The surface stress is rough: in our test on one face of a metal, it went from 0.8 to 1.9 N/m with the mesh and the thickness.", "The cut breaks 36.3 Zr–Zr (3.17 to 3.35 Å) and 8.6 Zr–O (2.27 Å) bonds per nm², for the two new faces together.", "The slab's two sides differ, so its energy and stress are their means, and any pair of numbers is in the order of the terminations.", "The slab is bare and stoichiometric. A learned potential (PET-OMat) chose its cut and starting positions, from which r²SCAN relaxed it, with its middle held. A reconstruction may have been missed, and no other thickness was tried."], "structure": {"cell": {"a": 5.654, "c": 31.167}, "sites": [["Zr", "9d", 0.3402, 0, 0], ["Zr", "9e", 0.3426, 0, 0.5], ["Zr", "18f", 0.0011, 0.6592, 0.0836], ["O", "6c", 0, 0, 0.2085], ["O", "6c", 0, 0, 0.3748]], "relaxed_in": "r²SCAN", "starting_structure": "a calculated one from the Materials Project", "slab": {"atoms": 80, "thickness_A": 12.4, "surface_cell": {"a": 9.79, "b": 12.27, "gamma": 74.6}}}, "values": {"mean_surface_energy_J_per_m2": 1.81, "work_function_eV": [3.58, 3.78], "mean_tensile_surface_stress_averaged_over_directions_N_per_m": 1.8, "outer_atoms_move_out_from_slab_middle_A": [{"O": -0.27}, {"Zr": -0.11}]}, "ground_state": {"method": "r²SCAN", "program": "dft", "energy_above_hull_meV_per_atom": 0, "magnetic_order": "none"}, "notes_on_the_results": {"notes": ["Another cut of this face gives 1.81 J/m², as the mean of its two sides."]}, "run_times": {"this_property": ["The learned potential PET-OMat, screening and relaxations of candidate slabs, 4 runs: from 70 s (at most 112 atoms, 1 face) to 4.8 min (at most 190 atoms, 1 face) on 16 vCPUs (AMD EPYC), summing to 12 min.", "r²SCAN relaxation in a fixed cell, 5 runs (cell with vacuum): from 43 s (16 atoms, 49 k-points, 6 steps) to 1.9 h (112 atoms, 14 k-points, 7 steps) on 16 vCPUs (AMD EPYC), summing to 3.1 h.", "r²SCAN single point, 7 runs: from 9 s (16 atoms, 100 k-points, cell with vacuum) to 14 min (80 atoms, 30 k-points, cell with vacuum) on 16 vCPUs (AMD EPYC), summing to 29 min.", "r²SCAN single point (112 atoms, 20 k-points, cell with vacuum): 13 min on 32 vCPUs (AMD EPYC).", "Together these used 67 vCPU-hours.", "These runs were for 5 cuts of its faces together."]}}